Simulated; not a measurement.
{"formula": "NaLiScCl5", "space_group": "C2/c", "property": "orbital make-up of the electronic states", "method": {"name": "r²SCAN+rVV10, with Löwdin's projections of the states", "program": "our DFT code", "known_error": "In our tests on 61 crystals, our DFT code and VASP agreed within 0.05 eV on a centre and 1 point on a share nine times in ten, but another choice of orbitals often changes a share by 10 to 60% of itself, and typically moves a centre by 0.1 eV, or by 0.3 for an early metal's d and 0.7 for a metal's p."}, "notes": ["Our DFT code projects the states on free atoms' orbitals, made orthogonal by Löwdin's method, and our own script averages over energy, so counts and shares are approximate.", "A shell's centre is the mean energy of the middle 80% of its filled states, over all its element's atoms, and its marks are the means around their 10% and 90% points. Its count includes its share of the bonds, so a formally empty shell has one too.", "Energies are from the valence-band top, and states are counted down to −17 eV. A shell may have gaps between its marks, so its centre is a mean and needn't be a level. Weight in a distant band can pull a mark far out, and the centre too.", "The shares of the highest filled and the lowest empty state are means over any states that are degenerate with them. Those within 0.3 eV can differ, since a flatter band nearby can outweigh that state.", "The rest of the states lies in shells that aren't named, such as most elements' outer s, or in no orbital, as between the atoms. Most metals' empty p shells aren't projected on, so their neighbours' counts and shares take in part of that weight.", "The d shell of Sc is wide enough to take in part of the neighbours' states, so its weight in the filled states can be too high.", "The remaining notes are on the crystal's structure and ground state.", "The gap of a halide in r²SCAN+rVV10 is typically 25 to 35% too narrow, by our tests."], "values": {"filled_shells": {"Sc 3d": {"electrons_per_atom": 1.5, "centre_eV": null, "lower_mark_eV": null, "upper_mark_eV": -0.9}, "Cl 3p": {"electrons_per_atom": 5.6, "centre_eV": -1.27, "lower_mark_eV": -2.4, "upper_mark_eV": -0.3}}, "shares_within_0.3_eV_of_the_valence_band_top_percent": {"Cl 3p": 99, "Sc 3d": 1, "the rest": 1}, "shares_within_0.3_eV_of_the_conduction_band_bottom_percent": {"Sc 3d": 89, "Cl 3p": 7, "the rest": 4}, "shares_of_the_highest_filled_state_percent": {"Cl 3p": 100}, "shares_of_the_lowest_empty_state_percent": {"Sc 3d": 91, "Cl 3p": 5, "the rest": 4}}, "structure": {"cell": {"a": 7.798, "b": 11.463, "c": 9.161, "beta": 111.29}, "sites": [["Na", "4e", 0, 0.3824, 0.25], ["Li", "4e", 0, 0.6966, 0.25], ["Sc", "4a", 0, 0, 0], ["Cl", "4e", 0, 0.092, 0.25], ["Cl", "8f", 0.1433, 0.1833, 0.6283], ["Cl", "8f", 0.1839, 0.4265, 0.9512]], "relaxed_in": "r²SCAN+rVV10", "starting_structure": "a calculated one from the Alexandria database"}, "ground_state": {"method": "r²SCAN+rVV10", "program": "our DFT code", "energy_above_hull_meV_per_atom": 38, "magnetic_order": "none"}, "notes_on_the_results": {"notes": ["Part of Sc 3d lies far down, among the s bands, which pull its lower mark down to −10.6 eV, and can pull its centre too, which comes out at −2.46 eV, so neither is given as a value."]}, "run_times": {"this_property": ["Our DFT code, r²SCAN+rVV10 single point with density of states (16 atoms, 48 k-points, 567-point k-mesh for the density of states): 36 s on 16 vCPUs (Intel Xeon)."]}}